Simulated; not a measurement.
{"formula": "VNi15Sb4", "space_group": "P4/mmm", "property": "magnetocrystalline anisotropy and orbital moments", "method": {"name": "r²SCAN with spin–orbit coupling, in the projected form, by second variation, summed by tetrahedra, without the spins' canting", "program": "dft", "known_error": "On 20 ferromagnetic metals in our tests, given their measured structures and orders, it had the measured easy direction for 16 and the anisotropy constant within a factor of two for 10, but another order can reverse its sign. r²SCAN has no unique form for spins that can tilt. On 60 random magnets with small cells, in the DFT code but with smearing, older PAW data and coarser k-meshes, the spin–orbit part in its multicollinear form, which we trust less, differed from the projected form's by a median of 21%, and had the other sign for 6."}, "notes": ["The anisotropy is for 0 K, and includes the dipolar energy. We haven't tested the orbital moments against measurements.", "An element's sites are numbered as they come in the structure."], "caution": "The crystal's structure or ground state is in some doubt; see the notes after the results.", "structure": {"cell": {"a": 3.665, "c": 18.241}, "sites": [["V", "1a", 0, 0, 0], ["Ni", "1c", 0.5, 0.5, 0], ["Ni", "2e", 0, 0.5, 0.5], ["Ni", "2h", 0.5, 0.5, 0.1938], ["Ni", "2h", 0.5, 0.5, 0.3984], ["Ni", "4i", 0, 0.5, 0.0897], ["Ni", "4i", 0, 0.5, 0.2961], ["Sb", "2g", 0, 0, 0.194], ["Sb", "2g", 0, 0, 0.3978]], "relaxed_in": "r²SCAN", "starting_structure": "a calculated one from the Alexandria database"}, "values": {"anisotropy_constant_MJ_per_m3": 0.23, "anisotropy_energy_meV_per_magnetic_atom": 0.04, "easy_axis": "c", "direction_is_clear_of_the_k_point_error": true, "spin_magnetisation_T": 0.11, "orbital_moments_μB": {"spins along c": {"V": -0.003, "Ni2": 0.011, "Ni3": 0.011, "Ni4": 0.008, "Ni6": 0.025}, "spins along a": {"V": 0.0, "Ni2": 0.01, "Ni3": 0.02, "Ni4": 0.014, "Ni6": 0.017}}}, "ground_state": {"method": "r²SCAN", "program": "dft", "energy_above_hull_meV_per_atom": 42, "magnetic_order": "ferromagnetic", "kind_of_order_is_decided_in_this_method": false}, "notes_on_the_results": {"notes": ["Spin–orbit coupling is added to the collinear state by second variation. In r²SCAN the spin moments within atomic spheres are V 0.26, Ni2 0.12, Ni3 0.20, Ni4 0.15, Ni6 0.24 μB. The magnetic atoms are taken to be those of V, Ni3, Ni4 and Ni6.", "The easy axis is c. Spins at right angles to it, along a, cost 0.0399 meV per magnetic atom more, so K = 0.235 MJ/m³, to within about 0.031 from the k-points and how they are summed.", "In meV per magnetic atom, the energy along a less that along c is made of +0.0364 from spin–orbit coupling in second variation with smearing, +0.0037 from removing the smearing and −0.0001 from the dipolar fields between the atoms (without a sample's shape). Half the change in each element's spin–orbit energy is V +0.0028, Ni +0.0123, Sb +0.0181. That splits what two elements cause together equally between them, and would add up to the first part if second order were exact.", "Orbital moments are means over a site's atoms, projected on orthogonalised (Löwdin) atomic orbitals, in second variation, and positive where parallel to the atom's spin.", "The anisotropy field 2|K|/M would be 5.5 T and the hardness 5.08, but no field, magnetic hardness or energy product is given as a value where μ₀M is under 0.2 T.", "The dipolar part is summed over the spin density of the run without spin–orbit coupling. It leaves out each atom's field on itself, taking an atom to be all the points that lie nearest to it.", "In its projected form, r²SCAN sees the spin density only along the direction that is being tested, so a tilt of the spins away from that direction has no exchange field. Symmetry lets the spins cant when they lie along some of these directions. The projected form leaves out the energy of that canting, which can exceed the whole anisotropy, and reverse its sign.", "The finest k-mesh has 1,296 points. The directions' energies are summed on it by tetrahedra, which have no smearing but converge more slowly with the k-mesh. The density, the spin and orbital moments and the elements' shares have a Gaussian smearing of 0.1 eV. The PAW data and the cutoff, of 528 eV, are the defaults of the DFT code.", "The remaining notes are on the crystal's structure and ground state.", "The magnetic order is undecided, since the lowest states are too close to rank with confidence. DFT often gives a metal weak moments that the real one lacks, so this one's may not be real."]}, "run_times": {"this_property": ["r²SCAN single point (20 atoms, 162 k-points, spin-polarised): 32 s on 8 vCPUs (Intel Xeon).", "NumPy and SciPy, dipolar sum over the spin density: 9 s on 8 vCPUs (Intel Xeon).", "r²SCAN single point with force-theorem magnetic anisotropy, continued from the converged state, 2 runs (20 atoms, 162 k-points, spin-polarised): 94 s and 4.7 min (1,296-point k-mesh for the non-self-consistent bands) on 8 vCPUs (Intel Xeon).", "Together these used 56 vCPU-minutes."]}}